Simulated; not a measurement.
{"material": "amorphous Ti₈₃Si₁₇ oxide", "family": "optical oxide films and glasses", "design": {"base": "Ti", "second": "Si", "second_percent": 17, "third": null, "third_percent": 0, "fourth": null, "fourth_percent": 0}, "nominal_atomic_percent": {"O": 66.67, "Si": 5.67, "Ti": 27.67}, "method": "The learned potential PET-MAD-S 1.6 cooled 6 melts of about 101 atoms (starting temperature 3000 to 3300 K) at 66 to 74 K/ps, with its pressure corrected to DFT's, to 45% of their starting temperature, and then to 300 K in a few ps. r²SCAN+rVV10 then relaxed each glass's atoms and volume at 0 K. Springs kept the hot anions from pairing. So fast a quench leaves more disorder than a real glass has, and the composition may really crystallise or unmix. VASP then calculated the cells in r²SCAN+rVV10 at one k-point, without spin. A cell counts as relaxed if no force is over 0.15 eV/Å. A learned potential proposes how the ions follow a strain or a field, and directions in which it slides are pinned. That can leave one cell's modulus a fifth too high. The moduli are Voigt's averages, an upper bound. Neighbours are counted within 1.32 times the cation's usual distance to its three nearest anions, and their means are over the cations. The mean bond length averages each kind of bond's median. The formation energy is from the elements' crystals and molecules, whose runs had their own cutoff and k-meshes, with no correction. The electrons' responses are plain r²SCAN's. The spectrum is of independent electrons on a finer mesh, with the empty bands raised by HSE06's shift. Tauc's line is fitted where α is 30,000 to 200,000 per cm, and no gap is given where it ends well below the cells' lowest transitions. The index is at 633 nm, from ε∞ in a finite field, with that spectrum's dispersion.", "check_against_measurements": {"summary": "Against measurements on dense films and bulk glasses of oxides and oxynitrides, this method's mean error, and its root-mean-square error in a change, were: density 1% low and 5% (45 cases); Young's modulus 18% low and 21% (29 cases); index 1% high and 3% (34 cases); dielectric constant κ 3% low and 37% (76 cases); Tauc gap 13% low and 23% (31 cases, and 1 with no value). Over amorphous materials of all sorts, they were 1% high and 2% for 50 bond lengths, and 1% high and 13% for 53 coordination numbers. No formation energy or thermal conductivity was compared.", "properties": {"density": {"bar": "met", "least_change_taken_as_resolved": "12%"}, "Young's modulus": {"bar": "missed, with an error in a change of 21% (23% among films), against a bar of 11% and 64% for predicting no change", "least_change_taken_as_resolved": "26%"}, "refractive index": {"bar": "missed, with an error in a change of 4.1% among films, against a bar of 3.5% and 19% for predicting no change", "least_change_taken_as_resolved": "7%"}, "dielectric constant κ": {"bar": "missed, with an error in a change of 37% (45% among films), against a bar of 15% and 90% for predicting no change", "least_change_taken_as_resolved": "57%"}, "Tauc gap": {"bar": "missed, with an error in a change of 23%, against a bar of 9% and 39% for predicting no change", "least_change_taken_as_resolved": "26%"}, "mean bond length": {"bar": "missed, with an error in a change of 2.7% among films, against a bar of 2% and 22% for predicting no change", "least_change_taken_as_resolved": "4%"}, "mean coordination number": {"bar": "missed, with an error in a change of 13% (15% among films), against a bar of 10% and 69% for predicting no change", "least_change_taken_as_resolved": "17%"}}}, "density_g_per_cm3": {"mean": 3.569, "standard_error": 0.037, "cells": 6}, "youngs_modulus_gpa": {"mean": 113.609, "standard_error": 3.065, "cells": 6}, "refractive_index": {"mean": 2.222, "standard_error": 0.02, "cells": 4}, "static_dielectric_constant": {"mean": 21.047, "standard_error": 0.78, "cells": 4}, "tauc_gap_ev": {"mean": 4.103, "standard_error": 0.03, "cells": 4}, "mean_coordination": {"mean": 5.282, "standard_error": 0.034, "cells": 6}, "mean_bond_length_angstrom": {"mean": 1.9, "standard_error": 0.009, "cells": 6}, "formation_energy_ev_per_atom": {"mean": -3.213, "standard_error": 0.005, "cells": 6}, "reuss_lower_bound_on_youngs_modulus_gpa": 103.552, "neighbours": {"O": {"Si": {"number": 0.339, "median_distance_angstrom": 1.627}, "Ti": {"number": 2.302, "median_distance_angstrom": 1.94}}, "Si": {"O": {"number": 4.029, "median_distance_angstrom": 1.627}}, "Ti": {"O": {"number": 5.536, "median_distance_angstrom": 1.94}}}, "spectrum": {"note": "Near and below the gap it includes the defect states that so fast a quench leaves.", "photon_energy_ev": [3.1, 3.6, 4.1, 4.6, 5.1, 5.6, 6.1, 6.6, 7.1], "epsilon_2": [0.0, 0.0, 0.043, 1.059, 3.773, 5.928, 6.145, 5.536, 5.015]}, "notes_on_the_results": {"remarks": ["HSE06's highest filled and lowest empty levels at Γ, which may be a defect's, lie 4.20, 4.04, 4.08, 4.11 eV apart in the cells. It puts the six levels on each side of the gap 1.21 eV further apart, on average, than r²SCAN does.", "Tauc's line is fitted to the cells' mean r²SCAN spectrum of independent electrons, raised by that much, where α is 30,000 to 200,000 cm⁻¹. α first reaches 10,000 cm⁻¹ at 4.25 eV and 100,000 cm⁻¹ at 4.65 eV.", "The cells' own indices are 2.240, 2.163, 2.255, 2.230, and those cells' mean density is 3.536 g/cm³."]}, "run_times": ["melt and quench on the learned potential PET-MAD-S 1.6 (with VASP's single points, to correct its pressure), 6 runs (99 to 102 atoms): 6,396 to 9,887 s each on 4 vCPUs (AMD EPYC).", "r²SCAN+rVV10 relaxation in VASP, 6 runs (99 to 102 atoms): 809 to 4,167 s each on 16 vCPUs (AMD EPYC, Intel Xeon).", "r²SCAN response to a field in VASP, 4 runs (99 to 102 atoms): 723 to 3,386 s each on 16 vCPUs (AMD EPYC, Intel Xeon).", "r²SCAN+rVV10 force constants in VASP, 4 runs (99 to 102 atoms): 733 to 1,431 s each on 16 vCPUs (AMD EPYC).", "r²SCAN+rVV10 elastic constants in VASP, 6 runs (99 to 102 atoms): 1,679 to 3,418 s each on 16 vCPUs (AMD EPYC).", "HSE06 levels in VASP, 4 runs (99 to 102 atoms): 245 to 322 s each on 16 vCPUs (AMD EPYC, Intel Xeon).", "r²SCAN optical spectrum in VASP, 4 runs (99 to 102 atoms): 316 to 838 s each on 16 vCPUs (AMD EPYC, Intel Xeon).", "r²SCAN response to a field in VASP (again, by damped steps, as the Born charges had missed their sum rule) (102 atoms): 7,454 s on 16 vCPUs (AMD EPYC)."]}